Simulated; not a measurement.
{"formula": "Ti4V2Al3C3", "space_group": "C2/c", "property": "Bader charges", "method": {"name": "r²SCAN, with Bader's analysis of the density", "program": "our DFT code", "known_error": "In our tests on over 100 crystals, our DFT code's and VASP's mean charges of an element differed by 0.01 e in the median, and by about 0.3 e at most, in perchlorates, where our DFT code's match a calculation with all the electrons."}, "notes": ["A Bader charge is not an oxidation state: in a salt it's usually smaller, and in an alloy it also counts how the atoms share the space.", "Our own script averages the atoms' charges, and gives any maximum of the density on a bond between two like atoms of a non-metal or metalloid to those atoms.", "Electrons between the atoms, as in an electride, count as an atom's unless the density has a maximum there."], "structure": {"cell": {"a": 8.99, "b": 5.192, "c": 13.775, "beta": 102.59}, "sites": [["Ti", "8f", 0.1127, 0.0802, 0.0877], ["Ti", "8f", 0.2192, 0.0847, 0.4122], ["V", "8f", 0.0585, 0.4153, 0.9207], ["Al", "4e", 0, 0.8958, 0.25], ["Al", "8f", 0.1561, 0.4272, 0.2493], ["C", "4c", 0.25, 0.25, 0], ["C", "8f", 0.0815, 0.2553, 0.5]], "relaxed_in": "r²SCAN", "starting_structure": "a calculated one from the Open Quantum Materials Database"}, "values": {"mean_charges_e": {"Ti": 1.43, "V": 1.08, "Al": -0.68, "C": -1.95}, "mean_basin_volumes_Å3": {"Ti": 9.8, "V": 10.5, "Al": 20.2, "C": 12.0}}, "ground_state": {"method": "r²SCAN", "program": "our DFT code", "energy_above_hull_meV_per_atom": 0, "magnetic_order": "none"}, "run_times": {"this_property": ["Our DFT code, r²SCAN single point with Bader charges (24 atoms, 300 k-points): 31 s on 16 vCPUs (AMD EPYC)."]}}